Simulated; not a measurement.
{"formula": "SiC", "space_group": "R3m", "property": "surface energy and band edges", "of": {"face": "(1 0 -1 1)", "terminations": ["SiC, with SiC at 0.21 Å, SiC at 0.42 Å, SiC at 0.63 Å and Si9C9 at 1.25 Å beneath it as cut", "SiC, with SiC at 0.21 Å, SiC at 0.42 Å, SiC at 0.63 Å and Si9C9 at 1.25 Å beneath it as cut"]}, "method": {"name": "r²SCAN on a slab, with HSE06 for the band edges that are marked so", "program": "dft", "known_error": "In our tests on ten faces, ionisation energies were on average 0.4 eV off in HSE06 and 0.8 in r²SCAN, and up to 1.1 and 1.7 too low (MgO), and seven faces' affinities 0.3 and 0.4 eV off on average, and up to 0.9 and 1.2; the surface energy is untested."}, "notes": ["The band edges given are the crystal's own.", "Broken Si–C bonds may be left dangling, and a face that rebonds can have a far lower energy and other band edges.", "The surface stress is rough: in our test on one face of a metal, it went from 0.8 to 1.9 N/m with the mesh and the thickness.", "The cut breaks 12.9 Si–C (1.88 to 1.89 Å) bonds per nm², for the two new faces together.", "The slab's two sides end in the same planes, but their atoms may lie differently, so its energy and stress are their means, and any pair of numbers has one for each.", "The slab is bare and stoichiometric. A learned potential (PET-OMat) chose its cut and starting positions, from which r²SCAN relaxed it, with its middle held. A reconstruction may have been missed.", "The remaining notes are on the crystal's structure and ground state.", "The gap in r²SCAN is typically 20 to 30% too narrow, by our tests."], "caution": "Some of these results are doubtful; see the notes after them.", "values": {"mean_surface_energy_J_per_m2": 3.27, "ionisation_energy_eV": [5.98, 5.79], "electron_affinity_eV": [3.57, 3.38], "ionisation_energy_hse06_eV": [6.3, 6.08], "electron_affinity_hse06_eV": [3.37, 3.15], "work_function_eV": [4.89, 4.7], "mean_tensile_surface_stress_averaged_over_directions_N_per_m": -0.2, "outer_atoms_move_out_from_slab_middle_A": [{"C": -0.16, "Si": -0.19}, {"C": -0.13, "Si": -0.2}]}, "measured": ["Measured on SiC (4H, P63mc): electron affinity 3.2 eV.", "Measured on SiC (6H, P63mc): electron affinity 3.8 eV.", "Measured on SiC (α (hexagonal), P63mc): electron affinity 3.3 eV.", "Measured on SiC (cubic, F-43m): ionisation energy 7 eV (photoemission threshold).", "Measured on SiC (hexagonal, P63mc): mean surface energy 3 J/m².", "Measured on SiC (phase not stated): mean surface energy 2.8 J/m² (ceramic).", "Measured on SiC (phase not stated): work function 3.5 eV (thermionic emission).", "Measured on SiC (phase not stated): work function 3.5 eV (effective Richardson value, thermionic emission).", "Measured on SiC (phase not stated): work function 4.4 eV."], "structure": {"cell": {"a": 3.078, "c": 128.457}, "sites": [["Si", "3a", 0, 0, 0], ["Si", "3a", 0, 0, 0.0392], ["Si", "3a", 0, 0, 0.0784], ["Si", "3a", 0, 0, 0.1177], ["Si", "3a", 0, 0, 0.1569], ["Si", "3a", 0, 0, 0.1961], ["Si", "3a", 0, 0, 0.2353], ["Si", "3a", 0, 0, 0.2745], ["Si", "3a", 0, 0, 0.3138], ["Si", "3a", 0, 0, 0.3922], ["Si", "3a", 0, 0, 0.4706], ["Si", "3a", 0, 0, 0.549], ["Si", "3a", 0, 0, 0.6275], ["Si", "3a", 0, 0, 0.6863], ["Si", "3a", 0, 0, 0.7647], ["Si", "3a", 0, 0, 0.8432], ["Si", "3a", 0, 0, 0.9216], ["C", "3a", 0, 0, 0.0147], ["C", "3a", 0, 0, 0.0539], ["C", "3a", 0, 0, 0.0931], ["C", "3a", 0, 0, 0.1324], ["C", "3a", 0, 0, 0.1716], ["C", "3a", 0, 0, 0.2108], ["C", "3a", 0, 0, 0.25], ["C", "3a", 0, 0, 0.2892], ["C", "3a", 0, 0, 0.3285], ["C", "3a", 0, 0, 0.4069], ["C", "3a", 0, 0, 0.4854], ["C", "3a", 0, 0, 0.5638], ["C", "3a", 0, 0, 0.6422], ["C", "3a", 0, 0, 0.701], ["C", "3a", 0, 0, 0.7795], ["C", "3a", 0, 0, 0.8579], ["C", "3a", 0, 0, 0.9363]], "relaxed_in": "r²SCAN", "starting_structure": "a measured one from the Crystallography Open Database", "slab": {"atoms": 204, "thickness_A": 16.0, "surface_cell": {"a": 3.08, "b": 42.86, "gamma": 92.1}}}, "ground_state": {"method": "r²SCAN", "program": "dft", "energy_above_hull_meV_per_atom": 0, "magnetic_order": "none"}, "notes_on_the_results": {"notes": ["The slab has no gap, because its faces have states of their own or charge passes between them. Moments or a larger reconstruction could open a gap and lower the energy.", "HSE06 was run on a mesh that is coarse for a slab with no gap, so its band edges are less sure."]}, "run_times": {"this_property": ["The learned potential PET-OMat, first guess at the structure, which DFT may not use (34 atoms): 12 s on 4 vCPUs (AMD EPYC).", "The learned potential PET-OMat, screening and relaxations of candidate slabs, 7 runs: from 7 s (at most 128 atoms) to 7.6 min (at most 200 atoms, 10 faces) on 16 vCPUs (AMD EPYC), summing to 15 min.", "r²SCAN single point, 27 runs: from 15 s (68 atoms, 49 k-points, cell with vacuum) to 10 min (204 atoms, 36 k-points, cell with vacuum) on 16 vCPUs (AMD EPYC), summing to 1.8 h.", "r²SCAN single point, 4 runs (34 atoms): from 21 s (49 k-points) to 46 s (70 k-points) on 4 vCPUs (AMD EPYC), summing to 2.4 min.", "r²SCAN relaxation in a fixed cell, 9 runs (cell with vacuum): from 81 s (136 atoms, 6 k-points, 7 steps) to 5.1 min (204 atoms, 12 k-points, 7 steps) on 16 vCPUs (AMD EPYC), summing to 26 min.", "HSE06 single point with band energies (34 atoms, 64 k-points, bands at 1 k-point): 60 s on 16 vCPUs (AMD EPYC).", "r²SCAN single point with band energies, 2 runs (34 atoms, bands at 1 k-point): 14 s (49 k-points) and 15 s (64 k-points) on 4 vCPUs (AMD EPYC).", "HSE06 single point, 3 runs (136 atoms, 7 k-points, cell with vacuum): 8.4 to 13 min each on 16 vCPUs (AMD EPYC), summing to 33 min.", "Together these used 49 vCPU-hours.", "These runs were for 7 cuts of its faces together."]}}